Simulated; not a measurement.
{"formula": "Na3Mg2NpSe6", "space_group": "C2/m", "property": "magnetic ground state among collinear orders", "method": {"name": "r²SCAN", "program": "dft", "known_error": "On compounds of Ce, Yb and the actinides in our tests, it told rightly whether a magnet has a net moment or is an antiferromagnet in 29 of 41, and gave moments to 30 of 43 that have no magnetic order."}, "notes": ["The moments are spins alone, and a site's is that within a sphere whose radius is about 0.4 of its atom's shortest bond.", "A label such as Se1 counts that element's sites, in the structure's order.", "The values with spin–orbit coupling rest on a further run, with no atom moved and the spins started along c. All the others leave it out. A small change in an actinide's spin doesn't show that the coupling matters little.", "A partly filled 5f shell has several states in r²SCAN, and a calculation can end in one that is up to 0.1 eV per atom above the lowest, with another gap and another ranking of the magnetic orders.", "The moments on neptunium are the spins alone, without the orbital moment, which opposes the spin and is usually as large or larger. The real moments on neptunium, and their order, may be quite different, or they may vanish.", "r²SCAN puts the filled 5f levels of neptunium too high and the empty ones too low, so the real gap may be much wider than r²SCAN's."], "caution": "Some of these results are doubtful; see the notes after them.", "values": {"magnetic_order": "antiferromagnetic", "kind_of_order_is_decided_in_this_method": true, "net_moment_μB_per_formula_unit": 0.0, "site_moments_μB": {"Np": [2.65, -2.65], "Se1": [0.08, -0.08], "Se2": [0.09, -0.09]}, "with_spin_orbit": {"sizes_of_spin_moments_μB": {"Np": 2.42}}, "without_it_on_the_same_k_points": {"sizes_of_spin_moments_μB": {"Np": 2.65}}, "list_of_orders": [{"order": "the ground state's order (spins opposed in 2/3 of the Np–Np pairs at 6.88 Å and none at 7.31 Å)", "energy_meV_per_magnetic_atom": -13.9}, {"order": "spins opposed in 2/3 of the Np–Np pairs at 6.88 Å and all at 7.31 Å", "energy_meV_per_magnetic_atom": -13.7}, {"order": "parallel spins", "energy_meV_per_magnetic_atom": 0}, {"order": "spins opposed in none of the Np–Np pairs at 6.88 Å and all at 7.31 Å", "energy_meV_per_magnetic_atom": 0.1}]}, "structure": {"cell": {"a": 6.878, "b": 11.912, "c": 7.313, "beta": 108.26}, "sites": [["Na", "2a", 0, 0, 0], ["Na", "4g", 0, 0.3335, 0], ["Mg", "4h", 0, 0.1667, 0.5], ["Np", "2d", 0, 0.5, 0.5], ["Se", "4i", 0.2415, 0, 0.7228], ["Se", "8j", 0.2409, 0.3335, 0.7237]], "relaxed_in": "r²SCAN", "starting_structure": "a calculated one from the Alexandria database"}, "ground_state": {"method": "r²SCAN", "program": "dft", "energy_above_hull_meV_per_atom": 32}, "notes_on_the_results": {"notes": ["By their coarse meshes of k-points, the list's energies can be several meV off.", "Spins are opposed in 2/3 of the Np–Np pairs at 6.88 Å and in none at 7.31 Å. The spins form alternating (010) layers, 6.0 Å apart. With its spins parallel, the net moment is 2.00 μB per formula unit, which counts the spin outside the spheres too.", "This is the lowest state found from seven collinear starts. The list's distances and energies, per Np, are from rougher runs with fewer k-points, on the structure relaxed from parallel spins. With the full k-points, and relaxed only where that promised a gain, this state lies 13.9 meV per Np below parallel spins. Relaxing this order promised next to no gain, so its structure is the one to which the parallel start relaxed. The list leaves out the state without moments, which lies at +1094."]}}